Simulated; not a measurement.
{"formula": "Ag4GaAl", "space_group": "P-1", "property": "Bader charges", "method": {"name": "r²SCAN, with Bader's analysis of the density", "program": "our DFT code", "known_error": "In our tests on over 100 crystals, our DFT code's and VASP's mean charges of an element differed by 0.01 e in the median, and by about 0.3 e at most, in perchlorates, where our DFT code's match a calculation with all the electrons."}, "notes": ["Sites are numbered by element in the order of the structure's list, and are given only where an element's atoms differ by 0.05 e or more.", "A Bader charge is not an oxidation state: in a salt it's usually smaller, and in an alloy it also counts how the atoms share the space.", "Our own script averages the atoms' charges, and gives any maximum of the density on a bond between two like atoms of a non-metal or metalloid to those atoms.", "Electrons between the atoms, as in an electride, count as an atom's unless the density has a maximum there."], "values": {"mean_charges_e": {"Ag": -0.26, "Ga": 0.09, "Al": 0.96}, "charges_of_unlike_sites_e": {"Ag1": -0.36, "Ag2": -0.23, "Ag3": -0.24, "Ag4": -0.23}, "mean_basin_volumes_Å3": {"Ag": 18.0, "Ga": 16.0, "Al": 11.9}}, "structure": {"cell": {"a": 5.76, "b": 6.3, "c": 6.461, "alpha": 72.17, "beta": 64.46, "gamma": 76.93}, "sites": [["Ag", "2i", 0.0628, 0.156, 0.0849], ["Ag", "2i", 0.132, 0.5096, 0.2437], ["Ag", "2i", 0.2902, 0.157, 0.5802], ["Ag", "2i", 0.3697, 0.51, 0.7502], ["Ga", "2i", 0.2183, 0.8247, 0.4123], ["Al", "2i", 0.4578, 0.8339, 0.914]], "relaxed_in": "r²SCAN", "starting_structure": "a calculated one from the Alexandria database"}, "ground_state": {"method": "r²SCAN", "program": "our DFT code", "energy_above_hull_meV_per_atom": 48, "magnetic_order": "none"}, "run_times": {"this_property": ["Our DFT code, r²SCAN single point with Bader charges (12 atoms, 504 k-points): 33 s on 16 vCPUs (AMD EPYC)."]}}